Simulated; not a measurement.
{"formula": "CsF5", "space_group": "P6_3/mmc", "property": "relaxed structure and formation energy", "method": {"name": "r²SCAN", "program": "dft", "known_error": "On oxides and halides in our tests, it missed measured formation enthalpies by 0.07 eV per atom and volumes by 1% on average. Its competing phases and elements may have used any of our builds. Put on one zero, their energies agreed within 0.13 meV per atom in nine of ten, but about one magnetic run in fifty ended in another state."}, "notes": ["The hull is built from a list of measured and predicted phases of these elements, in the same method. Most of those were relaxed by a learned potential and then loosely by DFT, which in a few left the potential's cell as it was.", "A label such as F1 counts that element's sites, in the structure's order.", "The formation energy is relative to bcc Cs and F₂ molecules.", "DFT overbinds the F₃⁻ ion. In our test of the free ion, F⁻ and F₂ bind by 1.03 eV in CCSD(T), but by 1.76 in r²SCAN and 1.24 in HSE06. So a crystal that holds it can seem more stable than it is, by about that difference for each ion. In our tests on three salts of Br₃⁻ and I₃⁻, which are measured from the solid halogens, r²SCAN and HSE06 differed by under 0.1 eV, against 0.6 to 0.7 for those of F₃⁻.", "The gap of a halide in r²SCAN is typically 25 to 35% too narrow, by our tests."], "values": {"formation_energy_eV_per_atom": -1.01, "energy_above_hull_meV_per_atom": 59, "cohesive_energy_eV_per_atom": 1.86, "band_gap_eV": 1.7, "gap_is_direct": false, "least_direct_gap_eV": 1.72, "density_g_per_cm3": 3.21, "volume_Å3_per_atom": 19.63, "magnetic_order": "none", "dimensions_of_bonding": 3, "is_polar": false, "nearest_neighbours_Å": {"F–F": 1.4, "Cs–F": 2.86}, "neighbours": {"Cs": "11 F (2 at 2.86, 3 at 3.15 and 6 at 3.23 Å) [6 more F at 3.58 Å]", "F1": "2 F at 1.71 Å (180° apart) and 3 Cs at 3.15 Å", "F2": "1 F at 1.40 Å and 3 Cs at 3.23 Å", "F3": "1 F at 1.71 Å and 1 Cs at 2.86 Å"}, "lowest_mixture_of_other_formulas": [{"formula": "CsF3", "space_group": "R-3m", "share_of_atoms": 0.667, "formation_energy_eV_per_atom": -1.58, "structure_is_from": "our own calculations"}, {"formula": "F2", "space_group": "C2/c", "share_of_atoms": 0.333, "formation_energy_eV_per_atom": -0.048, "structure_is_from": "the Materials Project"}], "energy_above_that_mixture_meV_per_atom": 59}, "structure": {"cell": {"a": 5.454, "c": 9.145}, "sites": [["Cs", "2c", "1/3", "2/3", 0.25], ["F", "2d", "1/3", "2/3", 0.75], ["F", "4e", 0, 0, 0.1733], ["F", "4f", "1/3", "2/3", 0.5629]], "relaxed_in": "r²SCAN", "before_relaxation": {"source": "a calculated one from the Alexandria database", "space_group": "P2_1/m", "cell": {"a": 5.249, "b": 8.891, "c": 5.476, "beta": 115.69}, "sites": [["Cs", "2e", 0.0492, 0.25, 0.4481], ["F", "2e", 0.7077, 0.25, 0.7906], ["F", "4f", 0.2863, 0.5558, 0.2243], ["F", "4f", 0.3757, 0.1626, 0.1103]]}}, "notes_on_the_results": {"notes": ["DFT reaches this structure both by itself and after a learned potential has taken the relaxation's first steps. No distortion of lower symmetry was looked for, except any that an order of spins or orbitals brings, so the crystal may be unstable against one.", "The crystal's relaxation began in space group P2_1/m with 12 atoms in the primitive cell, and ended within 0.03 Å of the higher symmetry of space group P6_3/mmc.", "No other structure of this formula was found to lie lower.", "No moments survive from a start with parallel spins.", "The band gap is indirect, from K to Γ. The least direct gap lies at K."]}, "run_times": {"relaxation_and_ground_state": ["The learned potential PET-MAD, first guess at the structure, which DFT may not use (12 atoms): 13 s on 4 vCPUs (AMD EPYC).", "r²SCAN single point, 2 runs (12 atoms, 48 k-points, spin-polarised): 21 s each on 4 vCPUs (Intel Xeon).", "r²SCAN relaxation, 2 runs (12 atoms): 11 s (168 k-points, 2 steps) and 13 s (48 k-points, 11 steps) on 16 vCPUs (Intel Xeon).", "r²SCAN relaxation, 2 runs (12 atoms): 23 s (32 k-points, 14 steps) and 50 s (48 k-points, 19 steps) on 4 vCPUs (Intel Xeon).", "r²SCAN single point with band energies (12 atoms, 48 k-points, bands at 87 k-points): 8 s on 16 vCPUs (Intel Xeon).", "r²SCAN single point with band energies (12 atoms, 48 k-points, bands at 45 k-points): 13 s on 4 vCPUs (Intel Xeon).", "Together these used 18 vCPU-minutes."]}}